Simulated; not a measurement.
{"step": "CoCp(CO)* → Co(CO)* + (Cp)*", "abbreviations": {"Cp": "cyclopentadienyl, C5H5"}, "face": "CoAl(110)", "about": "Part of a network of reactions for the thermal atomic layer deposition of CoAl on itself. The slab was cut from the crystal at rev-vdW-DF2's lattice (a = 2.839 Å), and is 6.2 Å thick, with its lowest 50% of atoms held and Al and Co outermost. It's the face that NiAl and RhAl have lowest in rev-vdW-DF2, and its surface energy is 5% above that of CoAl's own lowest, (210), at the middle of the film's range of chemical potentials. In rev-vdW-DF2's tests of this slab with Cl, CO and an adatom, a finer k-mesh than the energies' moved an energy of adsorption by up to 0.02 eV (0.8%), a wider cell (where the site was the same) by 0.006 eV (0.3%), and more held layers by 0.04 eV (1.9%), where the percentages are of those energies' mean size. The clean slab has no moment in rev-vdW-DF2, but r²SCAN+rVV10 has a magnetic state that is 41 meV an atom lower, which isn't used.", "method": "Plane-wave PAW DFT in our DFT code. rev-vdW-DF2 made the structures and vibrations, from starts that learned potentials proposed, and r²SCAN+rVV10, optB88-vdW and RPBE are single points on those structures. optB88-vdW is close kin to rev-vdW-DF2, so their agreement shows little, and RPBE has no dispersion, so it binds large fragments too weakly. A star marks what is adsorbed. Each fragment is alone in its cell on a clean face, where a film that grows is crowded and rough. Energies are electronic, with no zero-point energy unless they say so. The slab is Al32Co32, with its lowest 32 atoms held, in a cell of 0.91 nm² by 22.5 Å, with a dipole correction. Its k-mesh is 2×2 shifted for structures and 3×3 shifted for energies, which are extrapolated from a Gaussian smearing of 0.2 eV. Each energy had a search for lower electronic states. rev-vdW-DF2's also tested for a magnet, and the other methods have spin only where it found one. Wavenumbers are with the slab held still, so by the reduced mass the stretch of a bond to one of its atoms is too low, by up to about half where that atom is much the lighter. Reactants and products are each at their lowest found, and apart, from runs that aren't among those timed here. Atoms count as bonded within 1.22 times the sum of their covalent radii plus 0.1 Å, and hollows of different stacking aren't told apart.", "search": "The learned potential PET-MAD began 32 scans, and refined the lowest, which it also tried at 24 other places. Another learned potential climbed from 32 copies of the lowest tops. DFT tried 2 of the lowest paths, and a lower one may exist. Moves between sites and conformers are taken to be faster than the step. One calculator jumped between all these structures, which is the likely cause of any warning on its trajectory's energy.", "known_errors": ["Against 15 barriers of small molecules on Ru, Rh, Ir and NiAl, derived from measurements (three are those of functionals that match molecular beams, one of them RPBE), the mean absolute error was 0.41 eV (46% of the mean size) in rev-vdW-DF2, 0.50 (55%) in r²SCAN+rVV10, 0.35 (39%) in optB88-vdW and 0.16 (18%) in RPBE. On average rev-vdW-DF2 put the 7 from the gas 0.56 eV (77%) too low, the 5 splittings on the surface 0.29 eV (31%) too low and the 3 recombinations 0.28 eV (22%) too high. In rev-vdW-DF2, 29 differences between them of over 0.2 eV (0.87 on average) were 58% off, and 86% had the right sign. So rev-vdW-DF2 missed our pass mark (0.2 eV and 25%, with differences under 50% off and 85% right in sign). RPBE met it. Trends between faces are barely tested. No measured case had a halogen, a precursor or a large ligand, or was on Mo or a silicide.", "In all 26 whole reactions that were checked against tabulated enthalpies (of metal halides, carbonyls and RuO₄), all four methods put the way from the gaseous precursor to the film too far uphill, by a mean 1.6 to 1.9 eV a molecule (47% to 57% of the mean size). Their spread doesn't show this error, and how it's shared among the steps is unknown.", "A random 162 steps were searched again on PET-MAD alone, about three times as hard and from another seed. In rev-vdW-DF2 its top was over 0.1 eV lower (about 14% of a typical barrier) in 24, and that much higher in 11. Only 10 of the lower ones were converged saddles that lead to the products, and those were at most 0.5 eV lower.", "As a test of the program alone, VASP made r²SCAN+rVV10 single points on the same structures for 1099 steps of smaller fragments without spin. Its barriers differed from our DFT code's by a mean 0.004 eV (0.6% of their mean size), and by at most 0.03."], "outcome": "The top is a saddle that was converged on DFT's forces, with a negative curvature along its mode. DFT relaxations from its two sides gave the structures before and after it. Those could stop at 0.05 eV/Å, so either may be a shelf and no true minimum. It's the highest point of a path of several stages, not all of which DFT followed.", "top_above_the_reactants_eV": {"rev-vdW-DF2": 1.25, "optB88-vdW": 1.32, "RPBE": 1.42}, "reaction_energy_eV": {"rev-vdW-DF2": 0.93, "optB88-vdW": 1.0, "RPBE": 0.96, "signs": "agree"}, "rates": {"about": "By transition-state theory, at kT/h over the highest in free energy of the top and the two sides, with no tunnelling, diffusion or count of equivalent paths. Where two fragments meet, a constant is per site, and is to be multiplied by both coverages. The adsorbate's atoms vibrate harmonically on a rigid slab, with imaginary modes and those under 50 cm⁻¹ raised to that, which understates the entropy of what is loosely bound.", "°C": [200, 300, 400], "forward": {"rev-vdW-DF2_zero_point_change_to_the_top_eV": -0.11, "rev-vdW-DF2_prefactor_over_the_top_at_300_°C_per_s": "6.6e+12", "log10_rate_constant_per_s": {"rev-vdW-DF2": [0.5, 2.8, 4.3], "r²SCAN+rVV10": [-1.5, 1.1, 2.9], "optB88-vdW": [-0.2, 2.2, 3.8], "RPBE": [-1.2, 1.3, 3.1], "range": [2.0, 1.7, 1.4], "range_without_RPBE": [2.0, 1.7, 1.4]}}, "backward": {"rev-vdW-DF2_zero_point_change_to_the_top_eV": -0.01, "rev-vdW-DF2_prefactor_over_the_top_at_300_°C_per_s": "2.6e+12", "log10_rate_constant_per_s": {"rev-vdW-DF2": [9.1, 9.7, 10.1], "r²SCAN+rVV10": [9.4, 9.9, 10.3], "optB88-vdW": [9.1, 9.7, 10.1], "RPBE": [7.6, 8.5, 9.1], "range": [1.8, 1.4, 1.2], "range_without_RPBE": [0.3, 0.2, 0.2]}}}, "in_rev-vdW-DF2": {"apart": {"CoCp(CO)*": "Co to 2 Al and 1 Co; C to 1 Al and 2 Co; O to 1 Co", "Co(CO)*": "Co to 2 Al and 2 Co; C to 1 Co", "(Cp)*": "C to 1 Al; C to 1 Co (×2); C to 1 Al and 1 Co (×2)"}, "along_the_path": {"before": {"eV_against_the_top_on_the_structures_mesh": -0.83, "parting_Co1–C8_Å": 1.96, "bonded": "Co to 2 Al and 2 Co; C to 1 Al and 1 Co (×2); C to 1 Co (×3); C to 1 Al"}, "top": {"eV_against_the_top_on_the_structures_mesh": 0.0, "parting_Co1–C8_Å": 3.09, "bonded": "Co to 2 Al and 2 Co; C to 1 Al and 1 Co (×2); C to 1 Co (×3); C to 1 Al"}, "after": {"eV_against_the_top_on_the_structures_mesh": -0.34, "parting_Co1–C8_Å": 3.62, "bonded": "Co to 2 Al and 2 Co; C to 1 Al; C to 1 Co (×3); C to 1 Al and 1 Co (×2)"}}, "at_the_top": {"bonds_to_the_slab_Å": {"Co1–Co(s)": [2.18, 2.43], "Co1–Al(s)": [2.4, 2.6], "C2–Co(s)": [2.3], "C2–Al(s)": [2.3], "C4–Co(s)": [2.09], "C4–Al(s)": [2.54], "C6–Co(s)": [2.09], "C8–Al(s)": [2.35], "C10–Co(s)": [2.03], "C12–Co(s)": [1.76]}, "own_bonds_Å": {"C2–C4": 1.5, "C4–C6": 1.45, "C6–C8": 1.48, "Co1–C12": 1.94, "C12–O13": 1.2}, "bader_charge_e": -1.7, "bader_charges_e": {"Co1": -0.32, "C2": -0.35, "C4": -0.21, "C6": -0.16, "C8": -0.3, "C10": -0.12, "C12": 0.58, "O13": -1.11}, "work_function_eV": {"clean": 5.0, "with_it": 4.38}, "d_band_centre_of_the_bonded_atoms_when_clean_eV": -0.72, "moment_of_the_cell_μB": 0.34, "largest_move_of_a_slab_atom_Å": 0.3, "wavenumbers_cm-1": "73i 63 81 110 123 138 183 213 217 257 337 339 411 444 549 563 660 733 754 761 817 855 871 935 939 983 1035 1041 1210 1250 1268 1337 1340 1740 2981 3043 3054 3079 3108", "structure_Å": "Co1 0.00 0.00 1.46; C2 4.22 -3.27 1.90; H3 4.81 -4.11 2.26; C4 4.76 -1.88 1.86; H5 5.71 -1.65 2.35; C6 3.63 -0.98 1.93; H7 3.68 -0.01 2.43; C8 2.42 -1.82 2.05; H9 1.48 -1.48 2.50; C10 2.80 -3.21 2.12; H11 2.20 -3.99 2.59; C12 1.30 1.42 1.72; O13 1.52 1.57 2.89; Al(s) -1.36 1.27 -0.04; Al(s) 1.85 -0.98 -0.08; Co(s) 1.25 1.45 -0.04; Co(s) -0.64 -1.23 -0.22; Al(s) 5.31 -3.38 -0.12; Co(s) 2.80 -3.32 0.09; Co(s) 4.38 -1.04 -0.02"}}, "doubts": ["Some of these results are doubtful; see the notes after them."], "notes_on_the_results": {"doubts": ["Co(CO)* has a moment, but r²SCAN+rVV10 would make the whole slab a magnet. So that method ran without spin, and its energy includes rev-vdW-DF2's change with spin, of -0.35 eV.", "The top has a moment, but r²SCAN+rVV10 would make the whole slab a magnet. So that method ran without spin, and its energy includes rev-vdW-DF2's change with spin, of -0.16 eV.", "The top has a moment in RPBE that differs from rev-vdW-DF2's by over 2 μB, so that energy may include the slab's own magnetism."]}, "run_times": ["a search for a fragment's poses with the learned potential PET-MAD (77 atoms): 588 s on 16 vCPUs (AMD EPYC).", "a search for a step's saddles with the learned potential PET-MAD (77 atoms): 2,696 s on 16 vCPUs (AMD EPYC).", "rev-vdW-DF2 search for a saddle and its ends in our DFT code, with the learned potential PET-MAD choosing the steps (77 atoms): 1,598 s on 16 vCPUs (AMD EPYC).", "rev-vdW-DF2 relaxation of a slab in our DFT code (64 atoms): 17 s on 16 vCPUs (AMD EPYC).", "rev-vdW-DF2 single point on a slab in our DFT code, with a search for lower electronic states, 4 runs (64 to 77 atoms): 11 to 759 s each on 16 vCPUs (AMD EPYC, Intel Xeon).", "r²SCAN+rVV10 single point on a slab in our DFT code, with a search for lower electronic states, 2 runs (64 to 77 atoms): 62 to 166 s each on 16 vCPUs (AMD EPYC).", "optB88-vdW single point on a slab in our DFT code, with a search for lower electronic states, 2 runs (64 to 77 atoms): 23 to 508 s each on 16 vCPUs (AMD EPYC).", "RPBE single point on a slab in our DFT code, with a search for lower electronic states, 2 runs (64 to 77 atoms): 15 to 344 s each on 16 vCPUs (AMD EPYC).", "searches for saddles and their ends with a learned potential, and not DFT (77 atoms): 13 s on one shared H100.", "rev-vdW-DF2 force constants of an adsorbate by finite differences in our DFT code, 3 runs (77 atoms): 350 to 713 s each on 16 vCPUs (AMD EPYC)."]}